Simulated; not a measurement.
{"formula": "Ba6PtRu2O12Cl2", "space_group": "P-3m1", "property": "band gap and magnetic moments under pressure", "method": {"name": "r²SCAN, from cells of slightly less and more volume with the shape and atoms relaxed, at 0 K", "program": "dft", "known_error": "In our tests of r²SCAN on nine mostly stiff crystals without moments, the gap's dE/d ln V was on average 1.0 eV from the measured one and its dE/dP 7 meV per GPa, though a soft crystal's error per GPa can be many times that, and those tests say nothing of a magnet's slopes."}, "notes": ["The slopes leave out spin–orbit coupling, which can change them.", "The remaining notes are on the crystal's structure and ground state.", "The magnetic orders were compared without spin–orbit coupling, which is strong on Ru, and can change which is lowest.", "r²SCAN can choose the wrong magnetic order, or give one to a crystal that really has none."], "caution": "Some of these results are doubtful; see the notes after them.", "structure": {"cell": {"a": 5.825, "c": 15.143}, "sites": [["Ba", "2d", "1/3", "2/3", 0.081], ["Ba", "2d", "1/3", "2/3", 0.3644], ["Ba", "2d", "1/3", "2/3", 0.7863], ["Pt", "1a", 0, 0, 0], ["Ru", "2c", 0, 0, 0.1816], ["O", "6i", 0.1517, 0.8483, 0.9133], ["O", "6i", 0.1609, 0.8391, 0.2424], ["Cl", "2d", "1/3", "2/3", 0.5775]], "relaxed_in": "r²SCAN", "starting_structure": "a measured one from the Crystallography Open Database"}, "values": {"gap_slope_with_pressure_meV_per_GPa": -8.0, "gap_slope_with_log_volume_eV": 0.47, "least_direct_gap_slope_with_log_volume_eV": 0.44, "log_moment_slope_with_log_volume": 0.05, "hydrostatic_bulk_modulus_GPa": 59.4}, "ground_state": {"method": "r²SCAN", "program": "dft", "energy_above_hull_meV_per_atom": 1, "band_gap_eV": 1.39, "band_gap_with_spin_orbit_eV": 1.31, "magnetic_order": "antiferromagnetic"}, "notes_on_the_results": {"notes": ["With 2% less and more volume (steps of 0.02 in ln V), and the shape and atoms relaxed, in the same magnetic order, the pressure changes by +1.26 and −1.11 GPa, which is a bulk modulus of 59.4 GPa. Each 1% of volume changes a by 0.33% and c by 0.34%.", "The r²SCAN gap changes by −10 meV when squeezed and by +9 meV when stretched, so dE/d ln V is 0.47 eV and dE/dP is −8.0 meV per GPa.", "The least direct gap changes by −9 meV when squeezed and by +8 meV when stretched, so its dE/d ln V is 0.44 eV and its dE/dP is −7.3 meV per GPa.", "The integral of the spin density's size, which is 0.27 μB per atom, changes by −0.10% when squeezed and by +0.09% when stretched, so d ln m/d ln V is 0.05.", "A slope of under 1 eV in the volume is within the method's error, so even its sign is unsure.", "The remaining notes are on the crystal's structure and ground state.", "A non-collinear magnetic order, of which none was calculated, is likely to be lower.", "Without a U, the gap in r²SCAN of a compound with moments on an open d shell can be several times too narrow."]}, "run_times": {"this_property": ["r²SCAN relaxation in a fixed cell, 9 runs (46 atoms, 48 k-points, spin-polarised): from 58 s (2 steps) to 1.7 min (5 steps) on 16 vCPUs (AMD EPYC), summing to 12 min.", "r²SCAN single point with band energies, 3 runs (46 atoms, 48 k-points, bands at 37 k-points, spin-polarised): 67 to 91 s each on 16 vCPUs (AMD EPYC), summing to 4.0 min.", "Together these used 4.4 vCPU-hours."]}}